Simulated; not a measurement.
{"formula": "Pr3Ga3Ge2O10S3", "space_group": "P-62c", "property": "the gap in a hybrid made for molecules, with unscreened exchange at long range", "method": {"name": "a long-range corrected hybrid, starting from the crystal as relaxed in r²SCAN", "program": "dft", "settings": {"hybrid": "CAM-B3LYP"}, "run_in": "CAM-B3LYP", "as_run": ["The DFT code calculated the crystal as relaxed in r²SCAN, with no atom moved, in CAM-B3LYP, which has 19% exact exchange at short range and 65% at long range, with parameters fitted to molecules."], "in_general": "CAM-B3LYP (Yanai et al., 2004) and LC-ωPBE (Vydrov and Scuseria, 2006) lack a crystal's screening. Spin–orbit coupling and zero-point motion are left out. Allowing for those, in our tests CAM-B3LYP's gaps were 1 to 3 eV too wide in semiconductors and main-group oxides, and LC-ωPBE's 4 to 5, reaching 5 and 7 with partly filled d shells. CAM-B3LYP was within about 1 eV in alkali halides and alkaline-earth fluorides. The DFT code gives the levels and the moments. Our own scripts find the band edges, taking levels between the k-mesh's points from a like hybrid of shorter range.", "caveats": ["The 4f electrons of Pr are held in the core, so these bands lack their levels, some of which may really lie inside a gap.", "The starting structure is from Yan et al., Dalton Transactions, 2025, doi:10.1039/d5dt01100k, with one misprinted coordinate corrected.", "Our PAW files hold the 4f electrons of Pr in the core, as those of a trivalent ion, so its 4f moments and levels are left out unless a method treats that shell by name."]}, "notes": ["The DFT code calculated the crystal as relaxed in r²SCAN, with no atom moved, in CAM-B3LYP, which has 19% exact exchange at short range and 65% at long range, with parameters fitted to molecules.", "The 4f electrons of Pr are held in the core, so these bands lack their levels, some of which may really lie inside a gap."], "values": {"band_gap_by_CAM-B3LYP_in_eV": 7.54}, "structure": {"cell": {"a": 10.102, "c": 7.416}, "sites": [["Pr", "6h", 0.0299, 0.3851, 0.25], ["Ga", "6g", 0.8103, 0, 0], ["Ge", "4f", "1/3", "2/3", 0.008], ["O", "2c", "1/3", "2/3", 0.25], ["O", "6g", 0.177, 0, 0], ["O", "12i", 0.1599, 0.5043, 0.536], ["S", "6h", 0.0183, 0.6925, 0.25]], "relaxed_in": "r²SCAN", "starting_structure": "a measured one, from a paper's table"}, "notes_on_the_results": {"notes": ["Band gap (CAM-B3LYP): 7.54 eV. Whether it is direct is left open, since the calculated cell is nearly 2 copies of a smaller one, whose bands it folds together. r²SCAN's own gap is 3.73 eV."]}, "run_times": {"this_calculation": ["CAM-B3LYP single point (42 atoms, 12 k-points): 2.4 min on 16 vCPUs (AMD EPYC).", "The DFT code, double-range-separated hybrid single point with band energies (42 atoms, 12 k-points, bands at 4 k-points): 5.6 min on 16 vCPUs (AMD EPYC).", "Together these used 2.1 vCPU-hours."]}}